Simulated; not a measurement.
{"series": "The resistivity of W in place of an atom in conductors for wiring", "what_changes": "the conductor, and the site in a compound", "about": "These values are gathered from the members' own records, and the series may have further members that aren't given here. A pair of members is compared in the methods that have both. The methods disagree on it if two put it in opposite orders, each by more than any stated margin, and it's otherwise too close to tell if one is within that margin. Signs are counted likewise. A percentage is null where the mean size is within the margin. Agreement between methods doesn't show that they're right.", "quantities": [{"quantity": "the added resistivity in the dilute limit, in µΩ·cm per at.%, as a mean over directions", "methods_and_checks": ["The cold residual resistivity of a lone relaxed defect, by plane-wave PAW DFT, with no spin–orbit coupling. This method passed its lab check on elemental metals. The main method differed from the measured residual resistivities of 67 solutes and vacancies, in 12 elemental metals, by 30% on average, where our limit for passing is 35%. The 6 vacancies were off by a factor of 1.6 on average (5 too high), and the 12 solutes in cobalt by a factor of 1.6 on average (11 too low). The worst was a magnetic solute, too low by a factor of 4.9 in r²SCAN, but within a quarter in three other functionals. The main method differed from 6 less certain values, among them Ru's only two, by a factor of 2.3 on average. We found no measurement for Rh, Ir or a compound."], "members": [{"member": "Cu: W on the Cu site", "note": "Its r²SCAN energy of formation is about 0.3 eV lower than in the small cell, and so may not have converged.", "r²SCAN": 17.6, "PBEsol": 17.7, "RPBE": 18.1, "LAK": 17.6}, {"member": "Al3Sc: W on the Al site", "r²SCAN": 26.3, "PBEsol": 27.2, "RPBE": 27.1, "LAK": 25.1}, {"member": "Al3Sc: W on the Sc site", "r²SCAN": 12.9, "PBEsol": 12.6, "RPBE": 13.2, "LAK": 12.9}, {"member": "CoSi2: W off the middle of the Co site", "note": "In r²SCAN it's only metastable, since the same atoms are 0.31 eV lower as a pair: W in a hole 2.6 Å from a vacancy on the Co site.", "r²SCAN": 21.4, "PBEsol": 21.4, "RPBE": 21.4, "LAK": 21.2}, {"member": "CoSi2: W on the Si site", "r²SCAN": 12.6, "PBEsol": 12.8, "RPBE": 12.5, "LAK": 12.1}, {"member": "CuAl2: W on the Al site", "r²SCAN": 17.8, "PBEsol": 16.8, "RPBE": 16.1, "LAK": 17.8}, {"member": "CuAl2: W on the Cu site", "r²SCAN": 18.9, "PBEsol": 17.7, "RPBE": 17.3, "LAK": 19.4}, {"member": "Ir: W on the Ir site", "note": "Spin–orbit coupling, which these values lack, raises the small cell's by 26%.", "r²SCAN": 2.14, "PBEsol": 2.01, "RPBE": 2.09, "LAK": 2.34}, {"member": "Mo: W on the Mo site", "note": "Spin–orbit coupling, which these values lack, raises the small cell's by 60%.", "r²SCAN": 0.05, "PBEsol": 0.044, "RPBE": 0.051, "LAK": 0.073}, {"member": "NiAl: W on the Al site", "r²SCAN": 14.3, "PBEsol": 14.9, "RPBE": 14.7, "LAK": 13.2}, {"member": "NiAl: W on the Ni site", "r²SCAN": 14.5, "PBEsol": 14.7, "RPBE": 14.9, "LAK": 14.4}, {"member": "NiSi: W on the Ni site", "r²SCAN": 23.7, "PBEsol": 24.5, "RPBE": 24.7, "LAK": 23.5}, {"member": "NiSi: W on the Si site", "r²SCAN": 45.2, "PBEsol": 45.4, "RPBE": 45.3, "LAK": 44.5}, {"member": "Rh: W on the Rh site", "r²SCAN": 2.22, "PBEsol": 2.11, "RPBE": 2.19, "LAK": 2.44}, {"member": "Ru: W on the Ru site", "r²SCAN": 1.61, "PBEsol": 1.53, "RPBE": 1.61, "LAK": 1.82}, {"member": "RuAl: W on the Al site", "r²SCAN": 4.44, "PBEsol": 4.41, "RPBE": 4.44, "LAK": 4.41}, {"member": "RuAl: W on the Ru site", "note": "In r²SCAN it lies 1.2 eV above two separate defects, W on the Al site and Al on the Ru site, so it's probably only metastable against parting into those.", "r²SCAN": 6.35, "PBEsol": 6.68, "RPBE": 6.68, "LAK": 6.18}, {"member": "Ta: W on the Ta site", "r²SCAN": 0.582, "PBEsol": 0.522, "RPBE": 0.57, "LAK": 0.714}, {"member": "TiSi2: W on the Si site", "note": "In r²SCAN it lies 0.6 eV above two separate defects, W on the Ti site and Ti on the Si site, so it's probably only metastable against parting into those.", "r²SCAN": 27.1, "PBEsol": 28.1, "RPBE": 27.7, "LAK": 25.5}, {"member": "TiSi2: W on the Ti site", "r²SCAN": 5.73, "PBEsol": 5.54, "RPBE": 5.72, "LAK": 5.65}, {"member": "Al3Ti: W on the Al site 2b", "note": "In r²SCAN it lies 0.2 eV above two separate defects, W on the Ti site and Ti on the Al site 2b, so it's probably only metastable against parting into those.", "r²SCAN": 14.6, "PBEsol": 15.4, "RPBE": 15.1, "LAK": 13.6}, {"member": "Al3Ti: W on the Al site 4d", "r²SCAN": 44.3, "PBEsol": 45.6, "RPBE": 45.4, "LAK": 43.3}, {"member": "Al3Ti: W on the Ti site", "r²SCAN": 11.8, "PBEsol": 11.6, "RPBE": 11.7, "LAK": 11.8}, {"member": "Al3Zr: W on the Al site 4c", "r²SCAN": 37.5, "PBEsol": 40.1, "RPBE": 39.6, "LAK": 34.8}, {"member": "Al3Zr: W on the Al site 4d", "r²SCAN": 70.8, "PBEsol": 70.3, "RPBE": 71.8, "LAK": 70.2}, {"member": "Al3Zr: W on the Al site 4e", "r²SCAN": 45.7, "PBEsol": 48.1, "RPBE": 48.1, "LAK": 43.3}, {"member": "Al3Zr: W on the Zr site", "r²SCAN": 15.7, "PBEsol": 15.1, "RPBE": 15.4, "LAK": 15.6}, {"member": "Al: W on the Al site", "r²SCAN": 7.95, "PBEsol": 7.42, "RPBE": 7.36, "LAK": 8.42}, {"member": "Co2Si: W on the Co site 4c (number 1)"}, {"member": "Co2Si: W on the Co site 4c (number 2)"}, {"member": "Co2Si: W on the Si site"}, {"member": "Co: W on the Co site"}, {"member": "CoAl: W on the Al site"}, {"member": "CoAl: W on the Co site"}, {"member": "CuAl: W on the Al site 2d", "note": "In r²SCAN it lies 1.2 eV above two separate defects, W on the Cu site 4i (number 2) and Cu on the Al site 2d, so it's probably only metastable against parting into those.", "r²SCAN": 47.7, "PBEsol": 47.1, "RPBE": 46.1, "LAK": 47.2}, {"member": "CuAl: W on the Al site 4i (number 1)", "note": "In r²SCAN it lies 0.5 eV above two separate defects, W on the Cu site 4i (number 2) and Cu on the Al site 4i (number 1), so it's probably only metastable against parting into those.", "r²SCAN": 41.8, "PBEsol": 42.2, "RPBE": 40.5, "LAK": 39.9}, {"member": "CuAl: W on the Al site 4i (number 2)", "note": "In r²SCAN it lies 0.7 eV above two separate defects, W on the Cu site 4i (number 2) and Cu on the Al site 4i (number 2), so it's probably only metastable against parting into those.", "r²SCAN": 37.5, "PBEsol": 38.4, "RPBE": 37.5, "LAK": 35.7}, {"member": "CuAl: W on the Cu site 2a", "r²SCAN": 33.9, "PBEsol": 33.6, "RPBE": 32.1, "LAK": 32.3}, {"member": "CuAl: W on the Cu site 4i (number 1)", "r²SCAN": 39.9, "PBEsol": 38.2, "RPBE": 36.8, "LAK": 39.9}, {"member": "CuAl: W on the Cu site 4i (number 2)", "r²SCAN": 40.5, "PBEsol": 38.5, "RPBE": 36.6, "LAK": 41.6}, {"member": "IrAl: W on the Al site", "note": "The small cell's value is 21% higher, so the large one's may not have converged. Spin–orbit coupling, which these values lack, raises the small cell's by 22%.", "r²SCAN": 64.2, "PBEsol": 54.8, "RPBE": 55.3, "LAK": 82.2}, {"member": "IrAl: W on the Ir site", "note": "The small cell's value is 32% higher, so the large one's may not have converged. Its r²SCAN energy of formation is about 0.3 eV lower than in the small cell, and so may not have converged. Spin–orbit coupling, which these values lack, raises the small cell's by 17%.", "r²SCAN": 12.7, "PBEsol": 11.8, "RPBE": 11.7, "LAK": 14.1}, {"member": "Mo3Al: W on the Al site", "r²SCAN": 36.2, "PBEsol": 36.6, "RPBE": 36.1, "LAK": 34.3}, {"member": "Mo3Al: W on the Mo site", "note": "Spin–orbit coupling, which these values lack, raises the small cell's by 38%.", "r²SCAN": 0.24, "PBEsol": 0.216, "RPBE": 0.247, "LAK": 0.351}, {"member": "Mo3Si: W on the Mo site", "note": "Spin–orbit coupling, which these values lack, raises the small cell's by 40%.", "r²SCAN": 0.126, "PBEsol": 0.116, "RPBE": 0.129, "LAK": 0.168}, {"member": "Mo3Si: W on the Si site", "r²SCAN": 20.4, "PBEsol": 21.6, "RPBE": 21.0, "LAK": 18.6}, {"member": "Nb: W on the Nb site", "r²SCAN": 0.425, "PBEsol": 0.39, "RPBE": 0.411, "LAK": 0.496}, {"member": "NbSi2: W on the Nb site", "r²SCAN": 9.88, "PBEsol": 9.61, "RPBE": 9.68, "LAK": 9.77}, {"member": "NbSi2: W on the Si site", "r²SCAN": 67.7, "PBEsol": 70.3, "RPBE": 69.4, "LAK": 65.1}, {"member": "Ni2Al3: W on the Al site 1a", "r²SCAN": 37.3, "PBEsol": 33.3, "RPBE": 33.8, "LAK": 36.0}, {"member": "Ni2Al3: W on the Al site 2d", "r²SCAN": 38.3, "PBEsol": 36.8, "RPBE": 36.9, "LAK": 36.4}, {"member": "Ni2Al3: W on the Ni site", "note": "In r²SCAN it's only metastable, since the same atoms are 0.62 eV lower as a pair: W in a hole 2.9 Å from a vacancy on the Ni site.", "r²SCAN": 57.8, "PBEsol": 54.0, "RPBE": 54.9, "LAK": 63.2}, {"member": "Ni2Si: W on the Ni site 4c (number 1)", "r²SCAN": 34.0, "PBEsol": 34.2, "RPBE": 34.5, "LAK": 34.1}, {"member": "Ni2Si: W on the Ni site 4c (number 2)", "r²SCAN": 35.2, "PBEsol": 35.3, "RPBE": 36.0, "LAK": 35.4}, {"member": "Ni2Si: W on the Si site", "r²SCAN": 36.7, "PBEsol": 37.0, "RPBE": 36.7, "LAK": 36.4}, {"member": "Ni3Al: W on the Al site"}, {"member": "Ni3Al: W on the Ni site"}, {"member": "NiSi2: W on the Ni site", "note": "By our own energies silicon separates from this compound before it reaches its exact composition. Even beside silicon, Ni would occupy more than 2% of the Si sites at 400 °C in r²SCAN and RPBE, though not in PBEsol, so the real crystal may never be dilute in its defects. Its r²SCAN energy of formation is about 0.3 eV lower than in the small cell, and so may not have converged.", "r²SCAN": 25.0, "PBEsol": 22.4, "RPBE": 22.3, "LAK": 26.7}, {"member": "NiSi2: W on the Si site", "note": "By our own energies silicon separates from this compound before it reaches its exact composition. Even beside silicon, Ni would occupy more than 2% of the Si sites at 400 °C in r²SCAN and RPBE, though not in PBEsol, so the real crystal may never be dilute in its defects. In r²SCAN it's only metastable, since the same atoms are 0.95 eV lower as a pair: W in a hole 2.4 Å from a vacancy on the Si site.", "r²SCAN": 55.1, "PBEsol": 51.0, "RPBE": 45.4, "LAK": 55.5}, {"member": "RhAl: W on the Al site", "r²SCAN": 34.1, "PBEsol": 33.7, "RPBE": 33.8, "LAK": 35.4}, {"member": "RhAl: W on the Rh site", "r²SCAN": 16.2, "PBEsol": 15.3, "RPBE": 15.5, "LAK": 18.4}, {"member": "Ru2Al3: W on the Al site 2a", "r²SCAN": 40.9, "PBEsol": 39.6, "RPBE": 40.4, "LAK": 41.8}, {"member": "Ru2Al3: W on the Al site 4e", "r²SCAN": 28.5, "PBEsol": 28.2, "RPBE": 28.6, "LAK": 28.0}, {"member": "Ru2Al3: W on the Ru site", "note": "In r²SCAN it lies 0.2 eV above two separate defects, W on the Al site 2a and Al on the Ru site, so it's probably only metastable against parting into those.", "r²SCAN": 33.8, "PBEsol": 37.1, "RPBE": 36.5, "LAK": 31.4}, {"member": "RuSi (CsCl type): W on the Ru site", "note": "The small cell's value is 39% higher, so the large one's may not have converged.", "r²SCAN": 5.22, "PBEsol": 5.76, "RPBE": 5.19, "LAK": 5.01}, {"member": "RuSi (CsCl type): W on the Si site", "note": "Spin–orbit coupling, which these values lack, raises the small cell's by 20%.", "r²SCAN": 17.1, "PBEsol": 15.6, "RPBE": 15.0, "LAK": 16.5}, {"member": "TaSi2: W on the Si site", "r²SCAN": 71.2, "PBEsol": 74.4, "RPBE": 73.2, "LAK": 67.7}, {"member": "TaSi2: W on the Ta site", "r²SCAN": 14.1, "PBEsol": 13.6, "RPBE": 14.1, "LAK": 14.5}, {"member": "TiAl: W on the Al site"}, {"member": "TiAl: W on the Ti site"}, {"member": "TiSi2 (C49): W on the Si site 4c (number 1)", "r²SCAN": 38.2, "PBEsol": 39.2, "RPBE": 37.4, "LAK": 36.6}, {"member": "TiSi2 (C49): W on the Si site 4c (number 2)", "r²SCAN": 94.0, "PBEsol": 92.7, "RPBE": 94.6, "LAK": 92.9}, {"member": "TiSi2 (C49): W on the Ti site", "r²SCAN": 24.3, "PBEsol": 21.7, "RPBE": 22.2, "LAK": 24.9}, {"member": "ZrSi2: W bound to a vacancy on the Si site 4c (number 1)", "r²SCAN": 36.8, "PBEsol": 37.0, "RPBE": 36.8, "LAK": 36.0}, {"member": "ZrSi2: W on the Si site 4c (number 2)", "r²SCAN": 125.0, "PBEsol": 123.0, "RPBE": 123.0, "LAK": 126.0}, {"member": "ZrSi2: W on the Zr site", "r²SCAN": 51.4, "PBEsol": 44.0, "RPBE": 39.7, "LAK": 55.0}, {"member": "Ag: W on the Ag site", "note": "Its final runs have a smearing of 0.03 eV, in place of our usual 0.1, unless this note says otherwise. The functionals differ widely here. A magnetic defect's scattering depends on how near each puts its spin-split levels to the Fermi level, so the first one's value is no surer than the others'.", "r²SCAN": 10.4, "PBEsol": 17.9, "RPBE": 11.2}, {"member": "Au: W on the Au site", "r²SCAN": 13.9, "PBEsol": 18.4, "RPBE": 15.4}, {"member": "Ni: W on the Ni site"}, {"member": "Pd: W on the Pd site"}, {"member": "Pt: W on the Pt site"}, {"member": "V: W on the V site"}]}]}